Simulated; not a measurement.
{"formula": "VFeRh2", "space_group": "I4/mmm", "property": "altermagnetism and spin splitting", "method": {"name": "r²SCAN", "program": "dft", "known_error": "Its classing of a given order agreed with a second analysis for all 137 antiferromagnets in our tests, so it is as sure as the calculated order and structure."}, "notes": ["In the calculated order, spins are opposed in all of the Fe–V pairs at 2.74 Å and in none at 3.52 Å. The real crystal's pattern can be another.", "The remaining notes are on the crystal's structure and ground state.", "r²SCAN puts the magnetic metals Cr, Fe and Co too low in energy beside many of their compounds, so one that has been made can seem unstable, most of all where that element is among its competing phases.", "r²SCAN can give a metal moments that are too large, or that the real one lacks, and can choose the wrong order."], "structure": {"cell": {"a": 3.881, "c": 7.046}, "sites": [["V", "2a", 0, 0, 0], ["Fe", "2b", 0, 0, 0.5], ["Rh", "4d", 0, 0.5, 0.25]], "relaxed_in": "r²SCAN", "starting_structure": "a calculated one from the Alexandria database"}, "values": {"is_altermagnet": false, "largest_spin_moment_within_a_sphere_μB": 3.19}, "ground_state": {"method": "r²SCAN", "program": "dft", "energy_above_hull_meV_per_atom": 21, "magnetic_order": "antiferromagnetic"}, "notes_on_the_results": {"notes": ["It isn't an altermagnet, since a translation takes one spin's atoms to the other's, which makes the two spins' bands the same at every k-point. None of the orders that were searched is one."]}}